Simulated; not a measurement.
{"material": "amorphous Si₀.₉Zr₀.₁O₂ on GaN", "family": "amorphous insulators on GaN and silicon carbide", "design": {"channel": "GaN", "host": "Si", "guest": "Zr", "share": 0.1, "nitrogen": 0}, "what": "one cell of amorphous Si₀.₉Zr₀.₁O₂", "formula": "Zr4O76Si34", "method": "Quenched from the melt with the learned potential PET-MAD, which also gave the vibrations, and relaxed with its cell in r²SCAN (our DFT code). The gap with vibrations is from one snapshot, so its difference from the gap at rest is noisy. A gap is at Γ. It passes over one filled level for every 20 anions, and up to as many empty ones that are spread over fewer than ten atoms. The optical permittivity is from r²SCAN in VASP.", "check_against_measurements": {"summary": "Barriers for holes were compared with 18 photoemission values from three groups, mostly of simple oxides on GaN. A change of insulator within one group's values was 0.63 eV off, against 1.03 eV for predicting no change, but among the metal oxides alone it was hardly better than predicting no change. Barriers for electrons failed the same check (1.6 eV off, no better than no change), and oxynitrides, the interface's own dipole and the other properties are unchecked.", "properties": {"barrier for holes": {"bar": "missed, with an error in a change of 0.63 eV, where 0.5 was allowed and predicting no change gives 1.03", "least_change_taken_as_resolved": "0.65 eV"}}, "failed": {"barrier for electrons": "an error in a change of 1.63 eV, against a bar of 0.50 and 1.60 for predicting no change"}}, "known_limit": "Against 12 measured cases on GaN and SiC, ten of this method's conduction edges were within about 0.8 eV, as often high as low. MgO's was about 3 eV too low, and that of an oxide of Al and Ti 1.5 eV too high. So a change in the barrier for electrons between insulators was no better than predicting none.", "caveats": ["By our own rule, a cell is partly crystallised if its cations' strongest Bragg peak is over half a perfect crystal's. Glassy ones have 0.15 to 0.4 of it, and some lie between.", "The hybrid's gaps of these glasses can miss those of real films by about 2 eV either way. Silica's is 9.9 eV against a measured 8.9 (Afanas'ev and Stesmans, 2000), and MgO's barriers on GaN are 2.3 eV for holes and 0.1 for electrons, against a measured 1.2 and 2.8 (Supardan and colleagues, 2019)."], "quench_ps": 13.8, "partly_crystallised": false, "density_g_cm3": 2.553, "optical_permittivity_zz": 2.317, "gap_ev": {"r2scan": 5.922, "hse06": 7.168, "dielectric_dependent_pbe0": 9.892, "dielectric_dependent_pbe0_with_vibrations": 9.482}, "cations": {"Si": {"anions_around": 4.0, "median_bond_angstrom": 1.623}, "Zr": {"anions_around": 5.5, "median_bond_angstrom": 2.047}}, "largest_force_left_ev_angstrom": 0.026, "structure_from_learned_potential": {"lattice_angstrom": [[11.879, 0.0, 0.0], [0.0, 11.879, 0.0], [0.0, 0.0, 11.879]], "sites_fractional": [["O", 0.5312, 0.914, 0.2158], ["Si", 0.0389, 0.0127, 0.1932], ["O", 0.3582, 0.0576, 0.0367], ["O", 0.4416, 0.265, 0.9966], ["Si", 0.4134, 0.1687, 0.0877], ["O", 0.4534, 0.2757, 0.335], ["O", 0.8928, 0.75, 0.404], ["O", 0.0124, 0.7432, 0.2029], ["Si", 0.2238, 0.5208, 0.12], ["O", 0.8701, 0.2506, 0.0206], ["O", 0.9206, 0.9512, 0.1662], ["Si", 0.5772, 0.5965, 0.3606], ["O", 0.1456, 0.1255, 0.7378], ["Zr", 0.6517, 0.0276, 0.5091], ["O", 0.615, 0.066, 0.3527], ["O", 0.7089, 0.8689, 0.4991], ["Si", 0.0553, 0.436, 0.9672], ["Si", 0.9989, 0.2017, 0.0247], ["O", 0.2139, 0.9867, 0.8919], ["Zr", 0.0213, 0.0121, 0.4919], ["O", 0.0235, 0.9419, 0.7919], ["O", 0.239, 0.2729, 0.373], ["O", 0.0822, 0.0221, 0.3236], ["O", 0.6818, 0.5667, 0.2732], ["O", 0.1692, 0.4662, 0.4585], ["Si", 0.0546, 0.5371, 0.4772], ["O", 0.1429, 0.9316, 0.1479], ["O", 0.8299, 0.8798, 0.8829], ["Si", 0.0917, 0.7687, 0.5482], ["O", 0.1945, 0.984, 0.5076], ["O", 0.3085, 0.455, 0.0348], ["Si", 0.0061, 0.7193, 0.3347], ["O", 0.9293, 0.733, 0.759], ["O", 0.947, 0.4566, 0.4954], ["O", 0.3482, 0.1665, 0.6604], ["O", 0.0399, 0.339, 0.3319], ["O", 0.6124, 0.5974, 0.4948], ["Si", 0.4473, 0.5485, 0.8189], ["Zr", 0.1254, 0.7715, 0.0877], ["O", 0.7452, 0.4287, 0.0907], ["O", 0.1165, 0.4573, 0.8473], ["Si", 0.2839, 0.8932, 0.5637], ["Si", 0.4832, 0.7693, 0.9637], ["O", 0.2434, 0.6555, 0.1226], ["Si", 0.7904, 0.9096, 0.1658], ["Si", 0.8589, 0.217, 0.5721], ["O", 0.4446, 0.6673, 0.8838], ["O", 0.4886, 0.7338, 0.0954], ["O", 0.7511, 0.3674, 0.8657], ["O", 0.4881, 0.4141, 0.146], ["O", 0.4286, 0.0503, 0.8308], ["Si", 0.4337, 0.399, 0.0218], ["O", 0.8668, 0.5183, 0.7535], ["O", 0.3362, 0.8273, 0.2337], ["Si", 0.5941, 0.0341, 0.2219], ["Si", 0.7896, 0.4057, 0.7376], ["O", 0.8568, 0.3045, 0.6771], ["O", 0.7672, 0.8109, 0.0753], ["O", 0.0056, 0.8673, 0.5787], ["Si", 0.2403, 0.2225, 0.7211], ["Si", 0.9561, 0.8363, 0.8462], ["O", 0.2124, 0.7851, 0.6074], ["Si", 0.8074, 0.8581, 0.4063], ["Si", 0.338, 0.2097, 0.3063], ["O", 0.5192, 0.7118, 0.3163], ["O", 0.3468, 0.9412, 0.6715], ["O", 0.2173, 0.4541, 0.2394], ["O", 0.0327, 0.5889, 0.3516], ["O", 0.8496, 0.274, 0.4467], ["O", 0.5319, 0.0465, 0.6221], ["O", 0.0305, 0.1373, 0.1405], ["O", 0.7532, 0.8513, 0.2822], ["Si", 0.5157, 0.3802, 0.276], ["Si", 0.7332, 0.4466, 0.2271], ["O", 0.4929, 0.4589, 0.9135], ["O", 0.7546, 0.1317, 0.5813], ["O", 0.0585, 0.6378, 0.5677], ["O", 0.7666, 0.6708, 0.8931], ["O", 0.6489, 0.3511, 0.2758], ["Si", 0.168, 0.3851, 0.3472], ["O", 0.5248, 0.1319, 0.157], ["Si", 0.6337, 0.5685, 0.6276], ["Si", 0.4198, 0.0542, 0.6944], ["O", 0.2712, 0.2878, 0.8407], ["Si", 0.7388, 0.7957, 0.9437], ["O", 0.3559, 0.8661, 0.4533], ["Si", 0.8168, 0.3743, 0.9868], ["O", 0.3842, 0.8614, 0.9461], ["O", 0.3199, 0.2231, 0.1716], ["O", 0.7231, 0.6618, 0.6758], ["O", 0.1979, 0.3431, 0.6659], ["Si", 0.8234, 0.6463, 0.7688], ["O", 0.4892, 0.492, 0.3498], ["O", 0.3227, 0.5063, 0.7794], ["Si", 0.3471, 0.9891, 0.9218], ["O", 0.1, 0.5235, 0.0603], ["O", 0.6054, 0.8198, 0.9242], ["O", 0.9226, 0.4569, 0.9634], ["O", 0.8537, 0.4301, 0.2853], ["Zr", 0.2556, 0.936, 0.3331], ["O", 0.9762, 0.1477, 0.5724], ["O", 0.7113, 0.0197, 0.1508], ["Si", 0.2282, 0.4095, 0.7862], ["O", 0.0252, 0.1132, 0.9248], ["O", 0.3399, 0.077, 0.3312], ["Si", 0.9201, 0.3733, 0.3882], ["O", 0.5199, 0.5664, 0.7045], ["O", 0.8745, 0.9767, 0.417], ["O", 0.0812, 0.3092, 0.0111], ["Si", 0.1021, 0.0431, 0.8377], ["O", 0.1083, 0.7869, 0.4051], ["O", 0.0338, 0.7885, 0.9499], ["Si", 0.4678, 0.7937, 0.2181], ["O", 0.6879, 0.4438, 0.6531]]}, "structure_after_r2scan": {"lattice_angstrom": [[11.772, 0.087, 0.218], [0.087, 12.037, 0.189], [0.218, 0.189, 11.647]], "sites_fractional": [["O", 0.5085, 0.9119, 0.2236], ["Si", 0.0268, 0.0128, 0.1939], ["O", 0.3578, 0.0741, 0.0288], ["O", 0.4624, 0.2751, 0.9988], ["Si", 0.4179, 0.1762, 0.0848], ["O", 0.4516, 0.2721, 0.3397], ["O", 0.8957, 0.7527, 0.3961], ["O", 0.0377, 0.7551, 0.1982], ["Si", 0.2267, 0.5112, 0.1211], ["O", 0.8595, 0.2509, 0.0171], ["O", 0.9142, 0.9443, 0.1668], ["Si", 0.5697, 0.5967, 0.3622], ["O", 0.1446, 0.1398, 0.7508], ["Zr", 0.6612, 0.0217, 0.5046], ["O", 0.6171, 0.0547, 0.3466], ["O", 0.6973, 0.8554, 0.5047], ["Si", 0.061, 0.4229, 0.9717], ["Si", 0.9855, 0.1939, 0.0207], ["O", 0.2124, 0.9883, 0.8989], ["Zr", 0.0026, 0.0042, 0.4993], ["O", 0.0345, 0.9417, 0.7829], ["O", 0.2362, 0.2717, 0.3813], ["O", 0.0632, 0.0159, 0.3282], ["O", 0.673, 0.5686, 0.2672], ["O", 0.1646, 0.4636, 0.4668], ["Si", 0.0498, 0.5376, 0.4778], ["O", 0.1447, 0.9499, 0.1493], ["O", 0.8394, 0.8728, 0.8784], ["Si", 0.0834, 0.7636, 0.5525], ["O", 0.1777, 0.98, 0.5081], ["O", 0.3158, 0.45, 0.0326], ["Si", 0.0157, 0.7233, 0.3302], ["O", 0.952, 0.7259, 0.7669], ["O", 0.9382, 0.4617, 0.4923], ["O", 0.3443, 0.1663, 0.6505], ["O", 0.0442, 0.3512, 0.3269], ["O", 0.618, 0.609, 0.4913], ["Si", 0.4583, 0.5604, 0.823], ["Zr", 0.1589, 0.7891, 0.0834], ["O", 0.7412, 0.4325, 0.089], ["O", 0.1358, 0.4629, 0.859], ["Si", 0.2716, 0.8911, 0.5623], ["Si", 0.4841, 0.7735, 0.9637], ["O", 0.2388, 0.6441, 0.1034], ["Si", 0.7857, 0.897, 0.1613], ["Si", 0.8535, 0.2163, 0.5742], ["O", 0.4373, 0.6779, 0.8851], ["O", 0.4878, 0.7342, 0.0974], ["O", 0.7506, 0.3789, 0.8638], ["O", 0.4905, 0.4211, 0.1556], ["O", 0.4278, 0.0463, 0.8199], ["Si", 0.447, 0.4057, 0.027], ["O", 0.8811, 0.5171, 0.747], ["O", 0.3135, 0.8206, 0.2195], ["Si", 0.5859, 0.0224, 0.2184], ["Si", 0.7961, 0.4124, 0.7327], ["O", 0.8555, 0.3048, 0.6762], ["O", 0.7719, 0.7971, 0.0737], ["O", 0.9879, 0.856, 0.5802], ["Si", 0.2451, 0.2292, 0.724], ["Si", 0.9715, 0.8342, 0.8465], ["O", 0.201, 0.7846, 0.6144], ["Si", 0.7981, 0.8493, 0.4079], ["Si", 0.3357, 0.2102, 0.3087], ["O", 0.4983, 0.7056, 0.3188], ["O", 0.3352, 0.9432, 0.6653], ["O", 0.2384, 0.4582, 0.2504], ["O", 0.0395, 0.5935, 0.3489], ["O", 0.8571, 0.2738, 0.4449], ["O", 0.5263, 0.0395, 0.6063], ["O", 0.0088, 0.1386, 0.1464], ["O", 0.7432, 0.844, 0.2835], ["Si", 0.5151, 0.3808, 0.2876], ["Si", 0.7301, 0.4502, 0.2271], ["O", 0.5097, 0.4758, 0.9214], ["O", 0.7447, 0.1377, 0.5816], ["O", 0.0513, 0.634, 0.57], ["O", 0.7722, 0.667, 0.8872], ["O", 0.6502, 0.3534, 0.2853], ["Si", 0.1726, 0.3879, 0.3534], ["O", 0.5225, 0.1264, 0.1562], ["Si", 0.6495, 0.583, 0.6242], ["Si", 0.4128, 0.0514, 0.682], ["O", 0.2891, 0.2881, 0.8413], ["Si", 0.7447, 0.789, 0.9395], ["O", 0.3415, 0.8651, 0.4453], ["Si", 0.8157, 0.3781, 0.9845], ["O", 0.3842, 0.8695, 0.958], ["O", 0.3228, 0.2314, 0.1712], ["O", 0.7483, 0.6674, 0.6639], ["O", 0.207, 0.3524, 0.6714], ["Si", 0.8413, 0.6451, 0.7641], ["O", 0.4887, 0.4875, 0.367], ["O", 0.3424, 0.5062, 0.7783], ["Si", 0.3469, 0.9958, 0.9225], ["O", 0.1002, 0.4835, 0.0835], ["O", 0.6101, 0.8174, 0.9208], ["O", 0.9284, 0.4524, 0.9627], ["O", 0.8524, 0.4363, 0.2819], ["Zr", 0.2406, 0.941, 0.3282], ["O", 0.9666, 0.1379, 0.5825], ["O", 0.6987, 0.9993, 0.1357], ["Si", 0.2459, 0.4124, 0.7909], ["O", 0.0085, 0.0943, 0.9318], ["O", 0.3285, 0.0777, 0.3292], ["Si", 0.9204, 0.3789, 0.3851], ["O", 0.5387, 0.5891, 0.7111], ["O", 0.8511, 0.9739, 0.4251], ["O", 0.0769, 0.2894, 0.9891], ["Si", 0.1001, 0.0429, 0.8403], ["O", 0.1102, 0.7866, 0.4081], ["O", 0.0526, 0.7988, 0.9532], ["Si", 0.4512, 0.7906, 0.2192], ["O", 0.6979, 0.4564, 0.6471]]}, "run_times": ["r²SCAN and HSE06 on the channel's crystal in our DFT code (4 atoms): 11 s on 16 vCPUs (Intel Xeon).", "melt, quench and vibrations of the glass with PET-MAD, 6 runs (114 atoms): 2,374 to 2,482 s each on 4 vCPUs (AMD EPYC).", "r²SCAN relaxation of the glass in our DFT code, 6 runs (114 atoms): 124 to 277 s each on 16 vCPUs (AMD EPYC, Intel Xeon).", "levels of the glass in our DFT code, once with HSE06 and twice with dielectric-dependent PBE0, 6 runs (114 atoms): 188 to 464 s each on 16 vCPUs (AMD EPYC, Intel Xeon).", "melt and quench of the insulator on the channel with PET-MAD, 10 runs (297 atoms): 1,053 to 2,272 s each on 16 vCPUs (AMD EPYC, Intel Xeon).", "r²SCAN relaxation of the stack in our DFT code, 10 runs (387 atoms): 348 to 521 s each on 16 vCPUs (AMD EPYC)."]}